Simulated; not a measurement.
{"series": "Loss of Br from TaBrₙ as a radical, in the gas", "what_changes": "the number of ligands, n", "about": "These values are gathered from the members' own records, and the series may have further members that aren't given here. A pair of members is compared in the methods that have both. The methods disagree on it if two put it in opposite orders, each by more than any stated margin, and it's otherwise too close to tell if one is within that margin. Signs are counted likewise. A percentage is null where the mean size is within the margin. Agreement between methods doesn't show that they're right.", "quantities": [{"quantity": "the reaction's enthalpy at 298 K, in kJ/mol", "methods_and_checks": ["Single points, in Gaussian bases, on PBE0-D3(BJ) structures, with shared vibrational and spin–orbit terms. CCSD(T) is in a triple-zeta basis, with MP2's correction to quadruple zeta. A member may never have been made. The check that follows covers only the members that are marked as within it. On 30 measured transition metals' bond enthalpies (nearly all to F, Cl or methyl, and none of them to Zr or Hf), ωB97M-V is off by a mean of 18 kJ/mol (4.8%), and passes the marks that were set beforehand."], "members": [{"member": "TaBr5", "note": "It's within the check.", "ωB97M-V": 248.7, "PBE0-D3(BJ)": 274.0, "r²SCAN-D4": 284.0, "ωB97M(2)": 275.5, "CCSD(T)": 271.6}, {"member": "TaBr4", "note": "It's within the check. In ωB97M-V the broken-symmetry singlet (a mixture of spins, with ⟨S²⟩ = 0.60 in ωB97M-V) of TaBr3 is only 1 kJ/mol higher, which is too little to be sure of its spin.", "ωB97M-V": 355.5, "PBE0-D3(BJ)": 368.9, "r²SCAN-D4": 376.5, "ωB97M(2)": 372.5, "CCSD(T)": 367.8}, {"member": "TaBr2", "note": "It's within the check. In ωB97M-V the broken-symmetry doublet (a mixture of spins, with ⟨S²⟩ = 1.15 in ωB97M-V) of TaBr2 is only 3 kJ/mol higher, which is too little to be sure of its spin. TaBr has a degenerate ground state, whose spin–orbit lowering (about 33 kJ/mol to first order) is treated only roughly, and may be missed in part or wholly. Every method shares that error. The methods disagree on the spin of TaBr: the quintet is lower in PBE0-D3(BJ) and r²SCAN-D4. Every value is for the triplet.", "ωB97M-V": 432.5, "PBE0-D3(BJ)": 468.5, "r²SCAN-D4": 467.0, "ωB97M(2)": 468.6, "CCSD(T)": 453.3}, {"member": "TaBr", "note": "It's within the check. TaBr has a degenerate ground state, whose spin–orbit lowering (about 33 kJ/mol to first order) is treated only roughly, and may be missed in part or wholly. Every method shares that error. The methods disagree on the spin of TaBr: the quintet is lower in PBE0-D3(BJ) and r²SCAN-D4. Every value is for the triplet. Ta has a degenerate ground state, whose spin–orbit lowering (about 47 kJ/mol to first order) is treated only roughly, and may be missed in part or wholly. Every method shares that error.", "ωB97M-V": 321.8, "PBE0-D3(BJ)": 344.8, "r²SCAN-D4": 371.6, "ωB97M(2)": 337.9, "CCSD(T)": 334.7}], "agreement": {"margin": 4.0, "all methods": {"on_each_member's_sign": {"agree": 4, "disagree": 0}, "on_each_pair's_order": {"agree": 6, "disagree": 0}}, "PBE0-D3(BJ) against ωB97M-V": {"on_each_member's_sign": {"agree": 4, "disagree": 0}, "on_each_pair's_order": {"agree": 6, "disagree": 0}, "mean_difference": 24.4, "mean_absolute_difference_as_percent_of_the_mean_size": 7.2, "mean_absolute_difference_in_changes_between_members_as_percent_of_their_mean_size": 12.0}, "r²SCAN-D4 against ωB97M-V": {"on_each_member's_sign": {"agree": 4, "disagree": 0}, "on_each_pair's_order": {"agree": 6, "disagree": 0}, "mean_difference": 35.2, "mean_absolute_difference_as_percent_of_the_mean_size": 10.3, "mean_absolute_difference_in_changes_between_members_as_percent_of_their_mean_size": 14.9}, "ωB97M(2) against ωB97M-V": {"on_each_member's_sign": {"agree": 4, "disagree": 0}, "on_each_pair's_order": {"agree": 6, "disagree": 0}, "mean_difference": 24.0, "mean_absolute_difference_as_percent_of_the_mean_size": 7.1, "mean_absolute_difference_in_changes_between_members_as_percent_of_their_mean_size": 11.9}, "CCSD(T) against ωB97M-V": {"on_each_member's_sign": {"agree": 4, "disagree": 0}, "on_each_pair's_order": {"agree": 6, "disagree": 0}, "mean_difference": 17.2, "mean_absolute_difference_as_percent_of_the_mean_size": 5.1, "mean_absolute_difference_in_changes_between_members_as_percent_of_their_mean_size": 6.8}}}, {"quantity": "the length of the bond that breaks, in Å", "methods_and_checks": ["Relaxed in PBE0-D3(BJ), in the DFT code. On 33 measured gas-phase bond lengths, PBE0-D3(BJ) is off by a mean of 0.009 Å (0.5%), and passes the marks that were set beforehand."], "members": [{"member": "TaBr5", "PBE0-D3(BJ)": 2.469}, {"member": "TaBr4", "PBE0-D3(BJ)": 2.41}, {"member": "TaBr2", "PBE0-D3(BJ)": 2.422}, {"member": "TaBr", "PBE0-D3(BJ)": 2.397}]}]}